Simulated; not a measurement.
{"formula": "RbZnF3", "space_group": "P6_3/mmc", "property": "effective masses", "method": {"name": "r²SCAN without spin–orbit coupling or phonons, as the bare bands' conductivity masses, averaged over each edge's carriers at 300 K", "program": "The DFT code and BoltzTraP2 26.3.1", "known_error": "We have no test on bands as narrow as its holes', whose masses depend strongly on the functional, and whose real carriers often hop as small polarons, while in our tests the electrons' masses of 12 semiconductors were 8% off HSE06's."}, "notes": ["A carrier's mass is the harmonic mean over directions.", "The distance to the next band is the least at one k-point, among the states within 0.1 eV of the edge.", "The remaining notes are on the crystal's structure and ground state.", "The gap of a halide in r²SCAN is typically 25 to 35% too narrow, by our tests."], "structure": {"cell": {"a": 5.889, "c": 14.405}, "sites": [["Rb", "2b", 0, 0, 0.25], ["Rb", "4f", "1/3", "2/3", 0.0957], ["Zn", "2a", 0, 0, 0], ["Zn", "4f", "1/3", "2/3", 0.6536], ["F", "6h", 0.5167, 0.0334, 0.25], ["F", "12k", 0.1656, 0.3312, 0.5799]], "relaxed_in": "r²SCAN", "starting_structure": "a measured one from the Crystallography Open Database"}, "values": {"electron_mass_mₑ": 0.48, "electron_masses_by_direction_mₑ": {"in the ab plane": 0.47, "along c": 0.49}, "electron_density_of_states_mass_mₑ": 0.48, "effective_density_of_conduction_states_at_300_K_per_cm3": 8.3e+18, "conduction_bottom_at": "Γ", "distance_to_the_next_conduction_band_eV": 0.6, "hole_mass_mₑ": 6.2, "hole_masses_by_direction_mₑ": {"in the ab plane": 5.3, "along c": 9.1}, "hole_density_of_states_mass_mₑ": 18, "effective_density_of_valence_states_at_300_K_per_cm3": 2e+21, "valence_top_at": "Γ", "distance_to_the_next_valence_band_eV": 0.0}, "ground_state": {"method": "r²SCAN", "program": "dft", "energy_above_hull_meV_per_atom": 0, "magnetic_order": "none"}, "notes_on_the_results": {"notes": ["Two bands meet at the valence top."]}, "run_times": {"this_property": ["r²SCAN single point with band energies, 6 runs (30 atoms, 32 k-points): from 8 s (bands at 20 k-points) to 62 s (bands at 320 k-points) on 16 vCPUs (AMD EPYC), summing to 2.6 min.", "r²SCAN single point with band energies (30 atoms, 32 k-points, bands at 1 k-point): 13 s on 4 vCPUs (AMD EPYC).", "BoltzTraP2, band interpolation and Boltzmann transport (30 atoms, 8 bands, 155 irreducible k-points): 7 s on 4 vCPUs (AMD EPYC).", "Together these used 43 vCPU-minutes."]}}